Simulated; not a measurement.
{"formula": "CoCl2", "space_group": "P2_1/m", "property": "relaxed structure and ground state", "method": {"name": "PBEsol", "program": "dft", "in_general": "The crystal is relaxed with density functional theory in a plane-wave PAW code, using PBEsol, a GGA functional, with spin. DFT starts from a learned potential's guess (PET-MAD or PET-OMat) where that lies near the starting structure, and from the starting structure too where the guess goes far. A few collinear magnetic orders are tried wherever a moment survives, and the relaxation keeps the starting symmetry unless such an order lowers it. All this is at 0 K, for perfectly ordered crystals, without zero-point energy, spin–orbit coupling, a Hubbard U or long-range dispersion forces."}, "caution": "Some of these results are doubtful; see the notes after them.", "structure": {"cell": {"a": 5.701, "b": 3.446, "c": 6.57, "beta": 107.31}, "sites": [["Co", "2e", 0.217, 0.25, 0.4998], ["Cl", "2e", 0.5227, 0.25, 0.3018], ["Cl", "2e", 0.9892, 0.25, 0.7328]], "relaxed_in": "PBEsol", "starting_structure": "a measured one from the Crystallography Open Database", "before_relaxation": {"space_group": "R-3m", "cell": {"a": 3.543, "c": 17.431}, "sites": [["Co", "3a", 0, 0, 0], ["Cl", "6c", 0, 0, 0.25]]}}, "values": {"volume_Å3_per_atom": 20.54, "density_g_per_cm3": 3.5, "formation_energy_eV_per_atom": -0.605, "band_gap_eV": 0.35, "least_direct_gap_eV": 0.43, "magnetic_order": "antiferromagnetic", "net_spin_moment_μB_per_formula_unit": 0.0, "largest_atomic_spin_moment_μB": 2.38}, "measured": ["The calculation began from the structure of COD 1011293 (Zeitschrift für Kristallographie 88, 136, 1934)."], "notes_on_the_results": {"notes": ["Relaxed CoCl₂: space group P2_1/m, 6 atoms in the primitive cell, 20.54 Å³ per atom, 3.50 g/cm³", "The crystal began in space group R-3m with 3 atoms in the primitive cell, and lost some of that symmetry.", "Neighbours: Co has 6 Cl at 2.28 to 2.47 Å [CoCl₆ octahedron, angles 82 to 99°]. Cl1 has 3 Co (2 at 2.39 and 1 at 2.47 Å). Cl2 has 3 Co (1 at 2.28 and 2 at 2.37 Å). The shortest Co–Co distance is 3.02 Å.", "The strongest bonds, judged by their lengths, form layers, and the shortest contact between those is Cl–Cl at 3.88 Å.", "DFT ends in this structure both from the starting structure and from a learned potential's guess.", "Formation energy: −0.605 eV per atom, from ferromagnetic hcp Co (space group P6_3/mmc) and Cl₂ molecules.", "Magnetism: antiferromagnetic, with no net moment. Spins are parallel out to 3.45 Å, and opposed in all of the Co–Co pairs at 3.66 Å. The spins form (1 0 −1) layers 2.1 to 2.8 Å apart, two up and two down. The moments within atomic spheres, whose radii are about 0.4 of each atom's shortest bond and so grow with it, are Co ±2.38, Cl1 ±0.07, Cl2 ±0.20 μB.", "This is the lowest state found from 18 collinear starts. On the structure to which parallel spins first relaxed, rougher runs with fewer k-points give the states these energies in meV per Co, by the share of Co–Co pairs that are opposed: none at 3.43 Å and all at 6.50 Å, −2.4; none at 3.43 Å and half at 6.50 Å, −1.3; parallel, 0; this order (1/3 at 3.43 Å and 2/3 at 6.50 Å), +13.7. With each relaxed and with the full k-points, this state lies 17.6 meV per Co below parallel spins. The order that is lowest in the list ends 59 meV per Co above this one. It seems to lack the change of structure that this one has. So that difference may be no coupling of the spins, and the pattern of the opposed spins is in doubt. The list leaves out further states, from +14.2 up.", "This order ends lower than in the list, after a relaxation that strains the crystal by up to 4.1% and shifts atoms by up to 0.20 Å.", "The starting symmetry leaves electrons in a partly filled degenerate level, which this order's lower symmetry splits. Parallel spins weren't found with the same distortion, so the small difference between the two may hold more than a coupling of the spins, and isn't counted as one.", "Band gap (PBEsol): 0.35 eV, indirect. The least direct gap is 0.43 eV. That is in the zone of the magnetic cell, which is twice as large as the crystal's primitive cell and folds its bands."], "on_the_method": {"caveats": ["The order that is lowest in the list ends 59 meV per Co above this one. It seems to lack the change of structure that this one has. So that difference may be no coupling of the spins, and the pattern of the opposed spins is in doubt."]}}, "run_times": {"this_calculation": ["PBEsol single point, 27 runs: from 3 s (3 atoms, 196 k-points, spin-polarised) to 38 s (12 atoms, 108 k-points, spin-polarised, light settings) on 4 vCPUs (Intel Xeon), summing to 4.8 min.", "PBEsol single point (12 atoms, 400 k-points, spin-polarised, light settings): 38 s on 16 vCPUs (Intel Xeon).", "PBEsol relaxation, 5 runs (3 atoms): from 10 s (256 k-points, spin-polarised, 5 steps) to 37 s (578 k-points, spin-polarised, 13 steps) on 4 vCPUs (Intel Xeon), summing to 1.7 min.", "PBEsol relaxation, 6 runs (spin-polarised): from 19 s (3 atoms, 4,000 k-points, 3 steps) to 5.5 min (12 atoms, 1,000 k-points, 2 steps) on 16 vCPUs, summing to 13 min.", "PBEsol single point with band energies, 2 runs (12 atoms, 1,000 k-points, spin-polarised): 75 s (bands at 55 k-points) and 89 s (bands at 156 k-points) on 16 vCPUs.", "Together these used 4.9 vCPU-hours."]}}